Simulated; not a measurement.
{"formula": "C6H2Cl3OTl", "space_group": "C2/c", "property": "relaxed structure and formation energy", "method": {"name": "r²SCAN+rVV10", "program": "our DFT code", "known_error": "On molecular and organic crystals with hydrogen in our tests, none with a Hubbard U, it put 14 formation energies 0.1 eV per atom below their measured enthalpies, and made volumes 5% too small, on average. Its competing phases and elements may have used any of our builds. Put on one zero, their energies agreed within 0.13 meV per atom in nine of ten, but about one magnetic run in fifty ended in another state."}, "notes": ["The values with spin–orbit coupling rest on a further run, with no atom moved. All the others leave it out. In our tests on six compounds, our DFT code and VASP differed by 0.01 eV per atom on average in the coupling's effect on the formation energy.", "The hull is built from a list of measured and predicted phases of these elements, in the same method. Most of those were relaxed by a learned potential and then loosely by DFT, which in a few left the potential's cell as it was.", "Without spin–orbit coupling, which lowers free atoms of Tl, Pb, Bi and Po, the cohesive energy is too high.", "An organic compound can lie far above the hull and still keep, since its bonds change only over high barriers.", "The groups are judged by their atoms' distances, and leave out bonds to metals.", "A label such as H1 counts that element's sites, in the structure's order.", "The formation energy is relative to hcp Tl, H₂ molecules, graphite, O₂ molecules and Cl₂ molecules.", "The gap in r²SCAN+rVV10 is typically 20 to 30% too narrow, by our tests.", "With spin–orbit coupling a gap in r²SCAN+rVV10 is usually too narrow, so it needn't be nearer the real one than the gap without."], "caution": "Some of these results are doubtful; see the notes after them.", "structure": {"cell": {"a": 30.305, "b": 3.744, "c": 16.165, "beta": 121.79}, "sites": [["Tl", "8f", 0.0125, 0.2153, 0.1179], ["H", "8f", 0.1813, 0.3547, 0.9444], ["H", "8f", 0.2141, 0.2658, 0.7222], ["C", "8f", 0.0995, 0.3952, 0.0327], ["C", "8f", 0.1188, 0.3385, 0.9706], ["C", "8f", 0.1371, 0.4572, 0.6238], ["C", "8f", 0.1692, 0.409, 0.9952], ["C", "8f", 0.1878, 0.3807, 0.6514], ["C", "8f", 0.2035, 0.4502, 0.5866], ["O", "8f", 0.0516, 0.326, 0.0074], ["Cl", "8f", 0.0756, 0.1749, 0.8539], ["Cl", "8f", 0.1187, 0.3571, 0.7064], ["Cl", "8f", 0.2331, 0.1468, 0.3789]], "relaxed_in": "r²SCAN+rVV10", "before_relaxation": {"source": "a measured one from the Crystallography Open Database", "space_group": "C2/c", "cell": {"a": 30.758, "b": 3.815, "c": 16.345, "beta": 122.1}, "sites": [["Tl", "8f", 0.0122, 0.2129, 0.1158], ["H", "8f", 0.1787, 0.3684, 0.9515], ["H", "8f", 0.2103, 0.2921, 0.7114], ["C", "8f", 0.099, 0.3983, 0.032], ["C", "8f", 0.1181, 0.3444, 0.9703], ["C", "8f", 0.1366, 0.4581, 0.623], ["C", "8f", 0.1686, 0.4122, 0.995], ["C", "8f", 0.1873, 0.3851, 0.6507], ["C", "8f", 0.2028, 0.4539, 0.586], ["O", "8f", 0.0507, 0.3346, 0.0066], ["Cl", "8f", 0.0748, 0.1872, 0.8536], ["Cl", "8f", 0.1186, 0.3618, 0.7057], ["Cl", "8f", 0.2336, 0.1372, 0.3796]]}}, "values": {"formation_energy_eV_per_atom": -0.244, "energy_above_hull_meV_per_atom": 316, "cohesive_energy_eV_per_atom": 4.86, "band_gap_eV": 2.74, "gap_is_direct": false, "least_direct_gap_eV": 2.81, "density_g_per_cm3": 3.42, "volume_Å3_per_atom": 14.99, "magnetic_order": "none", "formation_energy_with_spin_orbit_eV_per_atom": -0.231, "band_gap_with_spin_orbit_eV": 2.53, "least_direct_gap_with_spin_orbit_eV": 2.61, "covalent_groups_of_non_metals_per_formula_unit": {"C6H2Cl3O": 1}, "dimensions_of_bonding": 1, "is_polar": false, "nearest_neighbours_Å": {"H–C": 1.08, "C–O": 1.31, "C–C": 1.38, "C–Cl": 1.73, "Tl–O": 2.58}, "neighbours": {"Tl": "3 O (1 at 2.58, 1 at 2.64 and 1 at 2.80 Å) and 2 Cl at 3.18 and 3.28 Å [2 more Cl at 3.49 to 3.56 Å]", "H1 and H2": "1 C at 1.08 Å", "C1": "1 O at 1.31 Å and 2 C at 1.42 Å", "C2, C3 and C6": "2 C at 1.38 to 1.42 Å (121 to 125° apart) and 1 Cl at 1.73 to 1.75 Å", "C4 and C5": "1 H at 1.08 Å and 2 C at 1.38 to 1.39 Å (C–C–C 118 to 119°)", "O": "1 C at 1.31 Å and 3 Tl (1 at 2.58, 1 at 2.64 and 1 at 2.80 Å)", "Cl1 and Cl2": "1 C at 1.74 to 1.75 Å and 1 Tl at 3.18 to 3.28 Å (C–Cl–Tl 102°)", "Cl3": "1 C at 1.73 Å"}, "shortest_distances_of_other_pairs_Å": {"Tl–C": 3.3, "Tl–Tl": 3.74}, "lowest_mixture_of_other_formulas": [{"formula": "C", "share_of_atoms": 0.449}, {"formula": "(H3O)Cl", "space_group": "R3m", "share_of_atoms": 0.256, "formation_energy_eV_per_atom": -0.969, "structure_is_from": "the Materials Project"}, {"formula": "TlCl3", "space_group": "C2/m", "share_of_atoms": 0.171, "formation_energy_eV_per_atom": -0.939, "structure_is_from": "the Materials Project"}, {"formula": "Tl2Cl3", "space_group": "Pnma", "share_of_atoms": 0.086, "formation_energy_eV_per_atom": -1.147, "structure_is_from": "the Materials Project"}, {"formula": "CO2", "space_group": "Pa-3", "share_of_atoms": 0.038, "formation_energy_eV_per_atom": -1.384, "structure_is_from": "the Materials Project"}], "energy_above_that_mixture_meV_per_atom": 316}, "measured": ["The calculation began from the structure of COD 7207343 (doi:10.1039/c1ce06132a).", "Measured: volume 15.62 Å³/atom (100 K, diffraction)."], "notes_on_the_results": {"notes": ["DFT reaches this structure both by itself and after a learned potential has taken the relaxation's first steps. No distortion of lower symmetry was looked for, except any that an order of spins or orbitals brings, so the crystal may be unstable against one.", "Through its 3 O and 2 Cl, Tl shares edges with 2 Tl, and corners with 2 Tl (Tl–O–Tl 88°). That count leaves out C.", "The strongest bonds, judged by their lengths, form chains, and the shortest contact between those is H–H at 2.64 Å. Between atoms other than H it is Cl–Cl at 3.34 Å.", "No moments survive from a start with parallel spins.", "The band gap is indirect, from the zone-boundary point k = (1, 0, 0) to a point near k = (0, 0.5, 0). The least direct gap lies at a point near k = (0, 0.5, 0). Here k is in the reciprocal axes of the conventional cell.", "Its band edges weren't searched for again with spin–orbit coupling, so its gap with that may be too wide."]}, "run_times": {"relaxation_and_ground_state": ["The learned potential PET-MAD, first guess at the structure, which DFT may not use (52 atoms): 99 s on 4 vCPUs (AMD EPYC).", "Our DFT code, r²SCAN+rVV10 single point, 3 runs (52 atoms): from 10 s (12 k-points) to 21 s (20 k-points, spin-polarised) on 16 vCPUs (AMD EPYC), summing to 45 s.", "Our DFT code, r²SCAN+rVV10 relaxation, 4 runs (52 atoms): from 18 s (12 k-points, 6 steps) to 33 s (20 k-points, 9 steps) on 16 vCPUs (AMD EPYC), summing to 99 s.", "Our DFT code, r²SCAN+rVV10 single point with band energies, 2 runs (52 atoms, 20 k-points): 21 s (bands at 22 k-points) and 30 s (bands at 40 k-points) on 16 vCPUs (AMD EPYC).", "Our DFT code, r²SCAN+rVV10+SOC single point with band energies (52 atoms, 12 k-points, bands at 9 k-points): 29 s on 16 vCPUs (AMD EPYC).", "Together these used 66 vCPU-minutes."]}}